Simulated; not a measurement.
{"property": "binding of a point defect to a dislocation", "host": "SiC", "host_structure": "4H", "dislocation": "basal 90° Shockley partial", "burgers_vector": "1/3⟨1-100⟩, 1.78 Å long", "line": "⟨11-20⟩", "glide_plane": "(0001)", "core": "Si core", "form": "glide set, with the single-period reconstruction, which in r²SCAN lies 0.08 eV/Å above the lowest form found", "defect": "P in place of Si", "series": ["Substitutes for Si, and its vacancy, at the basal 90° Shockley partial (Si core; single period) in 4H-SiC, by defect", "P in place of Si at the dislocations of 4H-SiC, by dislocation"], "definition": "The defect's energy in the perfect crystal less that at its best place found at the core, each over the same cell without it, so that a positive value means attraction. The defect is defined by the atoms added and removed, and may take any shape. The main value has the Fermi level at the middle of each method's own gap, and on each side the charge that HSE06 makes stable there, among those found. The cores' own bands keep their filling.", "cell": "A periodic cell of 896 atoms, 12.3 Å long along the line, has two straight dislocations of opposite sign, joined by a ribbon of single Shockley stacking fault. Each lies 19 Å from the nearest other, and the cell was strained to cancel its mean stress, except along the line. The two cores are chemically unlike. One dislocation takes the defect.", "method": "Plane-wave PAW DFT in our DFT code, at 0 K, with no vibrations or spin–orbit coupling. Every run has a cutoff of 330 eV (the middle of its fade, and below the program's default for many elements) and Gaussian smearing of 0.01 eV. r²SCAN relaxed the structures, at its own lattice. The values in HSE06 and a dielectric-dependent r²SCAN hybrid (15.1% exact exchange, which is 1/ε∞ in r²SCAN) are single points on those. Each supercell's energy follows our DFT code's search for lower electronic states, magnetic ones included. The reference is a perfect supercell of 896 atoms with the same length along the line. Forces are under 0.02 eV/Å, at the k-point (¼, ¼, ¼). Charged cells have Kumagai and Oba's correction, with r²SCAN's static permittivity (a mean of 10.0), and the two cells are aligned by the potential at the atoms farthest from the cores. A charge counts only where our own test finds its carriers bound to the defect, and not spread through the cell or along a core. A carrier that only a hybrid's own relaxation would trap is missed.", "search": "At the core the learned potential PET-MAD made 57 relaxations, from unlike sites and from random leaps. At each charge of the main search another learned potential relaxed 33 starts. DFT relaxed 20 structures: the lowest of those and some sites picked for their strain or bonding, and at other charges its own lowest and some with a bond opened. The perfect crystal was searched likewise, with 6 in DFT.", "known_errors": "This kind of calculation missed its small check against measurements. In Si, r²SCAN binds neutral O 44% and neutral B 90% more strongly than measured, and neutral Au 53% more weakly, though measurements average over sites. A weaker check of sites, mostly against images of nitride alloys, passed with 9 of 10: in eight cases in GaN, AlN and diamond (four from one experiment) r²SCAN puts the solute on the observed side of the core, as its size alone would, and in GaN it picks the dislocation that gathers more Al, but not the one that gathers more Mg. Binding energies in other hosts, and the charge levels, are unchecked. In 15 repeats, a cell with 1.8 times the atoms changed r²SCAN's binding by 0.025 eV (3%) on average, and by up to 0.08 eV (20%) for a charged dopant in GaAs. In 5, a longer line changed it by 0.016 eV (1%) on average. In 29 random cases, two searches from different seeds, one twice as wide and neither with exchanges of atoms, gave main values within 0.05 eV in 25. For a vacancy and an interstitial in SiC they differed by 0.6 and 0.7 eV (19 and 66%). In 6 cases the energy at some charge differed by over 0.1 eV, so the other charges and the levels are less sure. On 67 bindings in 14 semiconductors, r²SCAN in VASP differed by 0.024 eV (2%) on average, and at most by 0.18 eV (43%), for Cu in InP. That leaves out five in which VASP ended in another spin state, and those in which it gave no value. In 58 tests of r²SCAN, PBEsol and RPBE on small cells, these settings gave forces within 0.5% of those at 600 eV with the default cores.", "charge": {"at_the_core": 1, "in_the_perfect_crystal": 1}, "binding_energy_eV": {"r²SCAN": 0.61, "HSE06": 0.55, "dielectric-dependent r²SCAN hybrid": 0.61}, "agreement": "All find attraction. They span 0.06 eV, or 10% of their mean size.", "by_charge": {"+2": {"r²SCAN at the core": "3 C + 1 Si at 1.80–2.43 Å, 1.0 μB, but not stable while the clean core is neutral, so the core itself may hold these carriers", "r²SCAN in the perfect crystal": "not calculated"}, "+1": {"r²SCAN at the core": "3 C + 1 Si at 1.80–2.42 Å, 0.0 μB", "r²SCAN in the perfect crystal": "4 C at 1.82 Å, 0.0 μB", "binding_eV": {"r²SCAN": 0.61, "HSE06": 0.55}}, "0": {"r²SCAN at the core": "3 C at 1.82–1.86 Å, 1.0 μB", "r²SCAN in the perfect crystal": "leaves electrons in a band"}, "−1": {"r²SCAN at the core": "3 C at 1.83–1.85 Å, 0.0 μB", "r²SCAN in the perfect crystal": "leaves electrons in a band"}, "−2": {"r²SCAN at the core": "leaves electrons in a band", "r²SCAN in the perfect crystal": "not calculated"}, "−3": {"r²SCAN at the core": "leaves electrons in a band", "r²SCAN in the perfect crystal": "not calculated"}}, "charge_levels": {"about": "Transitions between the charges that count, in eV above the perfect crystal's valence edge, so with no shallow, hydrogen-like ones. HSE06 has only the charges that r²SCAN makes stable in or near its gap, at the core or in the crystal. The core's are given only within the window in which the clean core stays neutral, as judged by the clean array's bands and by opening a bond to trap two carriers.", "r²SCAN": {"crystal's_gap": 2.61, "in_the_perfect_crystal": "none found", "window": [0.51, 2.07], "at_the_core": {"+1/0": 1.41, "0/−1": 1.66}, "binding_eV_with_the_Fermi_level_at_the_window's_ends": [0.61, 1.68]}, "HSE06": {"crystal's_gap": 3.14, "in_the_perfect_crystal": "none found", "window": [0.76, 2.61], "at_the_core": {"+1/0": 1.87, "0/−1": 2.06}, "binding_eV_with_the_Fermi_level_at_the_window's_ends": [0.55, 1.84]}}, "by_place": {"about": "r²SCAN's binding at each unlike place that it relaxed, with the charge +1 there and in the perfect crystal. The crystal has hexagonal and cubic sites, and the reference is the lower, so a place of the other sort includes their difference.", "columns": ["x from the core's middle (Å)", "y", "the clean site's volume (% over the crystal's)", "nearest atoms", "binding (eV)"], "rows": [[1.0, 0.8, 10.5, "3 C + 1 Si at 1.80–2.42 Å", 0.61], [-1.2, 0.8, 13.2, "3 C + 1 Si at 1.80–2.44 Å", 0.58], [-2.2, 3.2, -5.6, "4 C at 1.78–1.80 Å", 0.24], [3.6, 0.6, -2.8, "4 C at 1.78–1.83 Å", 0.18], [-6.7, 10.6, 0.3, "4 C at 1.81–1.83 Å", 0.0, "between the dislocations"]]}, "structures_in_r²SCAN": {"about": "Of the main states. Atoms are given in Å from the guest, with z along the line, and at the core y normal to (0001). The crystal's nearest neighbours are 1.89 Å apart. A Löwdin charge depends on its basis, and suits only a comparison of the two places.", "clean_core": {"period_ang": 3.08, "in_6.16_ang_of_line": {"rings_of_3_4_5_or_7_atoms": {"5": 2, "7": 6}, "atoms_without_their_four_usual_neighbours": {"Si bonded to 3 C and 1 Si": 4}}, "shortest_and_longest_bonds_ang": {"Si–C": [1.84, 2.02], "Si–Si": [2.39, 2.39]}, "least_and_greatest_bond_angle_deg": [95, 134]}, "at_the_core": {"ang_from_the_core's_middle": 1.3, "side": "the extra half-plane's (compressed)", "clean_site's_Voronoi_volume_percent_over_the_crystal's": 10.5, "clean_site's_neighbours": {"C": 3, "Si": 1}, "electron's_potential_energy_at_the_clean_site_over_the_far_atoms'_eV": 0.27, "nearest_atoms": "3 C + 1 Si at 1.80–2.42 Å", "ang_off_its_site": 0.04, "host_atoms_that_moved_over_0.3_bonds": 0, "Lowdin_charge_e": 0.9, "moment_added_to_the_cell_muB": 0.0, "charge_correction_eV": 0.07, "atoms": ["P 0.00 0.00 0.00", "C 0.76 -0.72 -1.47", "C 0.20 1.78 0.20", "C 0.79 -0.74 1.51", "Si -2.23 -0.02 -0.94", "Si -0.64 2.45 -1.33", "Si 2.60 -0.17 -1.40", "Si 0.37 -2.64 -1.32", "Si 0.01 -0.02 3.06", "Si -2.20 -0.03 2.14", "Si 1.97 2.37 0.21", "Si -0.66 2.45 1.78", "Si 2.61 -0.17 1.66", "C -2.96 -0.80 0.55", "Si 0.00 -0.01 -3.12", "Si 0.38 -2.63 1.74", "C -2.37 1.80 -1.19", "C -0.66 -3.18 0.25"]}, "in_the_perfect_crystal": {"nearest_atoms": "4 C at 1.82 Å", "ang_off_its_site": 0.0, "host_atoms_that_moved_over_0.3_bonds": 0, "Lowdin_charge_e": 1.3, "moment_added_to_the_cell_muB": 0.0, "charge_correction_eV": 0.07, "atoms": ["P 0.00 0.00 0.00", "C -1.71 -0.61 0.00", "C 0.86 -0.61 1.49", "C 0.86 -0.61 -1.49", "C 0.00 1.82 0.00", "Si -2.66 0.01 1.55", "Si 2.68 0.01 1.53", "Si -2.66 0.01 -1.55", "Si 2.68 0.01 -1.53", "Si -0.01 0.01 3.08", "Si -0.01 0.01 -3.08", "Si -0.90 2.51 1.55", "Si -0.90 2.51 -1.55", "Si 1.80 2.51 0.00", "Si -1.77 -2.54 0.00", "Si 0.88 -2.54 -1.53", "Si 0.88 -2.54 1.53", "C 0.00 -3.16 0.00"]}}, "run_times": ["r²SCAN relaxation of the host alone in the dipole's cell, with a search for lower electronic states, in our DFT code (896 atoms): 529 s on 32 vCPUs (AMD EPYC).", "a search of a defect's sites and shapes, with the learned potential PET-MAD, 2 runs (896 atoms): 225 to 251 s each on 16 vCPUs (AMD EPYC).", "r²SCAN relaxation of the defect in the dipole's cell, with a search for lower electronic states, in our DFT code, 20 runs (896 atoms): 32 to 282 s each on one H100.", "relaxations with a learned potential, and not DFT, 9 runs (896 atoms): 9 to 18 s each on one shared H100.", "HSE06 single point of the defect in the dipole's cell, with a search for lower electronic states, in our DFT code, 4 runs (896 atoms): 60 to 66 s each on one H100.", "HSE06 single point of the host alone in the dipole's cell, with a search for lower electronic states, in our DFT code (896 atoms): 61 s on one H200.", "r²SCAN relaxation of carriers that the clean core traps, in the dipole's cell, with a search for lower electronic states, in our DFT code, 2 runs (896 atoms): 951 to 1,239 s each on 32 vCPUs (AMD EPYC).", "HSE06 single point of carriers that the clean core traps, in the dipole's cell, with a search for lower electronic states, in our DFT code (896 atoms): 58 s on one H100.", "dielectric-dependent r²SCAN hybrid single point of the defect in the dipole's cell, with a search for lower electronic states, in our DFT code (896 atoms): 84 s on one H100.", "dielectric-dependent r²SCAN hybrid single point of the host alone in the dipole's cell, with a search for lower electronic states, in our DFT code (896 atoms): 83 s on one H100.", "r²SCAN relaxation of the host alone in the perfect supercell, with a search for lower electronic states, in our DFT code (896 atoms): 455 s on 32 vCPUs (AMD EPYC).", "r²SCAN relaxation of the defect in the perfect supercell, with a search for lower electronic states, in our DFT code, 6 runs (896 atoms): 683 to 2,020 s each on 32 vCPUs (AMD EPYC).", "HSE06 single point of the defect in the perfect supercell, with a search for lower electronic states, in our DFT code (896 atoms): 58 s on one H200.", "HSE06 single point of the host alone in the perfect supercell, with a search for lower electronic states, in our DFT code (896 atoms): 61 s on one H200.", "dielectric-dependent r²SCAN hybrid single point of the defect in the perfect supercell, with a search for lower electronic states, in our DFT code (896 atoms): 80 s on one H200.", "dielectric-dependent r²SCAN hybrid single point of the host alone in the perfect supercell, with a search for lower electronic states, in our DFT code (896 atoms): 88 s on one H100."]}